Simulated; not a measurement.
{"formula": "Sr", "space_group": "Fm-3m", "property": "the elastic constants, and the bulk, shear and Young's moduli", "method": {"name": "small strains, starting from the crystal as relaxed in MS2", "program": "VASP 6.6.1", "run_in": "MS2", "as_run": ["VASP strained the relaxed crystal, in MS2."], "in_general": "The cell is strained slightly along each independent direction, its atoms are relaxed, and the elastic constants are read from the stresses, in the ground state's own method and magnetic order. The moduli are Hill's means for a dense polycrystal at 0 K. They say how a perfect crystal gives at first, and nothing of when it yields or breaks. Our DFT code, VASP or ABINIT gives the forces and stresses, and our own scripts fit the constants to them. Outside our DFT code they also relax the atoms, and they correct VASP's stress for its cutoff."}, "notes": ["VASP strained the relaxed crystal, in MS2."], "caution": "Some of these results are doubtful; see the notes after them.", "structure": {"cell": {"a": 6.008}, "sites": [["Sr", "4a", 0, 0, 0]], "relaxed_in": "MS2", "starting_structure": "a measured one from the Crystallography Open Database"}, "values": {"bulk_modulus_in_GPa": 12, "shear_modulus_in_GPa": 7, "Young's_modulus_in_GPa": 17}, "notes_on_the_results": {"notes": ["Elastic constants in GPa (atoms relaxed under strains of about 2%): C₁₁ = 16.1, C₁₂ = 10.6, C₄₄ = 11.4.", "A polycrystal, by Hill's mean: bulk modulus 12.4 GPa, shear modulus 6.5 GPa, Young's modulus 16.6 GPa, Poisson's ratio 0.28. The crystal is so anisotropic that the mean is only a rough guide, since Reuss's and Voigt's bounds put the shear modulus between 5.1 and 7.9 GPa."]}, "run_times": {"this_calculation": ["The learned potential PET-OMat, finite-difference Hessian to precondition DFT's relaxation, 2 runs (1 atom): 1 s each on 4 vCPUs (AMD EPYC).", "VASP, MS2 relaxation in a fixed cell for the elastic constants, 2 runs (1 atom, 19×19×19 k-mesh, 1 step): 3.5 to 3.8 min each on 16 vCPUs.", "Together these used 1.9 vCPU-hours."]}}